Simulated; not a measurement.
{"formula": "LiVP2Se6", "space_group": "C2", "property": "magnetic ground state among collinear orders", "method": {"name": "r²SCAN+rVV10", "program": "dft", "known_error": "On insulators without a U in our tests, it told rightly whether a magnet has a net moment or is an antiferromagnet in 124 of 135, missed measured ordered moments by 0.4 μB on average, and gave an order to 9 of 22 that really have none. Its competing phases and elements may have used any of our builds. Put on one zero, their energies agreed within 0.13 meV per atom in nine of ten, but about one magnetic run in fifty ended in another state."}, "notes": ["The moments are spins alone, and a site's is that within a sphere whose radius is about 0.4 of its atom's shortest bond."], "caution": "Some of these results are doubtful; see the notes after them.", "structure": {"cell": {"a": 6.283, "b": 10.897, "c": 6.953, "beta": 107.03}, "sites": [["Li", "2a", 0, 0, 0], ["V", "2a", 0, 0.3349, 0], ["P", "4c", 0.0537, 0.6666, 0.165], ["Se", "4c", 0.2363, 0.493, 0.2502], ["Se", "4c", 0.2368, 0.3318, 0.7524], ["Se", "4c", 0.2418, 0.1757, 0.2476]], "relaxed_in": "r²SCAN+rVV10", "starting_structure": "a calculated one, made by putting other elements into a structure from the Materials Project or the Crystallography Open Database and relaxing it with the learned potential PET-OMat"}, "values": {"magnetic_order": "ferromagnetic", "kind_of_order_is_decided_in_this_method": false, "net_moment_μB_per_formula_unit": 2.0, "magnetisation_T": 0.1, "site_moments_μB": {"V": 1.8}, "list_of_orders": [{"order": "spins opposed in none of the V–V pairs at 6.29 Å and all at 6.95 Å", "energy_meV_per_magnetic_atom": -0.2}, {"order": "spins opposed in none of the V–V pairs at 6.29 Å and half at 6.95 Å", "energy_meV_per_magnetic_atom": 0.0}, {"order": "parallel spins", "energy_meV_per_magnetic_atom": 0}, {"order": "spins opposed in 2/3 of the V–V pairs at 6.29 Å and all at 6.95 Å", "energy_meV_per_magnetic_atom": 4.6}]}, "ground_state": {"method": "r²SCAN+rVV10", "program": "dft", "energy_above_hull_meV_per_atom": 0}, "notes_on_the_results": {"notes": ["By their coarse meshes of k-points, the list's energies can be several meV off.", "The magnetic order is undecided, since the lowest states are too close to rank with confidence. One of them has opposed spins and no net moment, and the values are for another.", "No state is clearly lower than this one, of those found from 13 collinear starts. The list's distances and energies, per V, are from rougher runs with fewer k-points, on the structure relaxed from parallel spins. With the full k-points, and relaxed only where that promised a gain, the best other state lies 0.1 meV per V lower. That is so slight that parallel spins are shown by convention. The gap depends on the order: in r²SCAN+rVV10 and on the same k-points, another state, with opposed spins and no net moment, has a gap that is 0.18 eV wider. The list leaves out further states, from +4.9 up.", "Calculated moments can open a gap as narrow as this crystal's in one that is really a metal, as r²SCAN's do in TaSe₂, though a real gap may also be wider."]}}